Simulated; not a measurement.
{"formula": "Na2H4Te2O7", "space_group": "P-1", "property": "surface energy and band edges", "of": {"face": "(1 0 1)", "termination": "TeO, with O at 0.24 Å beneath it as cut"}, "method": {"name": "r²SCAN on a slab, with HSE06 for the band edges that are marked so", "program": "dft", "known_error": "In our tests on ten faces, ionisation energies were on average 0.4 eV off in HSE06 and 0.8 in r²SCAN, and up to 1.1 and 1.7 too low (MgO), and seven faces' affinities 0.3 and 0.4 eV off on average, and up to 0.9 and 1.2; the surface energy is untested."}, "notes": ["The cut breaks 5.0 Na–O (2.35 to 2.38 Å) and 5.0 Te–O (2.16 to 2.49 Å) bonds per nm², for the two new faces together.", "The slab is bare and stoichiometric. A learned potential (PET-OMat) chose its cut and starting positions, from which r²SCAN relaxed it, with its middle held. A reconstruction may have been missed.", "The values leave out spin–orbit coupling.", "The remaining notes are on the crystal's structure and ground state.", "The gap in r²SCAN is typically 20 to 30% too narrow, by our tests."], "structure": {"cell": {"a": 5.6, "b": 6.142, "c": 11.624, "alpha": 93.19, "beta": 92.28, "gamma": 102.51}, "sites": [["Na", "2i", 0.1022, 0.2777, 0.0498], ["Na", "2i", 0.395, 0.7184, 0.4332], ["H", "2i", 0.0896, 0.3932, 0.8089], ["H", "2i", 0.226, 0.4679, 0.6392], ["H", "2i", 0.3025, 0.5856, 0.8629], ["H", "2i", 0.4483, 0.6578, 0.687], ["Te", "2i", 0.0455, 0.9884, 0.637], ["Te", "2i", 0.4552, 0.9343, 0.1375], ["O", "2i", 0.0338, 0.7405, 0.3232], ["O", "2i", 0.1497, 0.484, 0.8814], ["O", "2i", 0.2293, 0.0513, 0.5025], ["O", "2i", 0.2656, 0.9977, 0.9489], ["O", "2i", 0.3686, 0.5762, 0.6153], ["O", "2i", 0.3804, 0.1053, 0.7181], ["O", "2i", 0.4176, 0.2218, 0.1773]], "relaxed_in": "r²SCAN", "starting_structure": "a measured one from the Crystallography Open Database", "slab": {"atoms": 150, "thickness_A": 24.2, "surface_cell": {"a": 6.14, "b": 13.1, "gamma": 87.5}}}, "values": {"surface_energy_J_per_m2": 0.29, "ionisation_energy_eV": 6.3, "electron_affinity_eV": 2.13, "ionisation_energy_hse06_eV": 6.84, "electron_affinity_hse06_eV": 1.82, "gap_at_face_eV": 4.17, "tensile_surface_stress_averaged_over_directions_N_per_m": -0.2, "outer_atoms_move_out_from_slab_middle_A": {"O": -0.25, "Te": -0.12}}, "ground_state": {"method": "r²SCAN", "program": "dft", "energy_above_hull_meV_per_atom": 0, "magnetic_order": "none"}, "run_times": {"this_property": ["The learned potential PET-OMat, first guess at the structure, which DFT may not use (30 atoms): 12 s on 4 vCPUs (AMD EPYC).", "The learned potential PET-OMat, screening and relaxations of candidate slabs, 4 runs: from 2.8 min (at most 128 atoms, 1 face) to 15 min (at most 128 atoms, 13 faces) on 16 vCPUs, summing to 31 min.", "r²SCAN relaxation in a fixed cell, 6 runs (cell with vacuum): from 10 s (60 atoms, 9 k-points, 5 steps) to 67 s (90 atoms, 6 k-points, 8 steps) on 16 vCPUs, summing to 4.0 min.", "r²SCAN single point, 11 runs: from 5 s (30 atoms, 40 k-points) to 2.2 min (150 atoms, 8 k-points, cell with vacuum) on 16 vCPUs, summing to 6.2 min.", "r²SCAN single point (30 atoms, 6 k-points, cell with vacuum): 19 s on 4 vCPUs (Intel Xeon).", "r²SCAN single point with band energies, 3 runs (cell with vacuum): from 48 s (60 atoms, 16 k-points, bands at 29 k-points) to 2.6 min (90 atoms, 8 k-points, bands at 22 k-points) on 16 vCPUs, summing to 4.7 min.", "r²SCAN single point with band energies, 2 runs (30 atoms, 18 k-points, bands at 1 k-point): 15 to 16 s each on 4 vCPUs (Intel Xeon).", "HSE06 single point with band energies (30 atoms, 18 k-points, bands at 5 k-points): 15 s on 16 vCPUs (AMD EPYC).", "HSE06 single point, 3 runs (cell with vacuum): from 21 s (30 atoms, 6 k-points) to 2.4 min (60 atoms, 6 k-points) on 16 vCPUs, summing to 3.2 min.", "Together these used 13 vCPU-hours.", "These runs were for 3 cuts of its faces together."]}}